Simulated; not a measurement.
{"formula": "Fe4O5", "space_group": "Cmcm", "property": "relaxed structure and ground state", "method": {"name": "r²SCAN0", "program": "dft", "in_general": "The crystal is relaxed with density functional theory in a plane-wave PAW code, using r²SCAN0, a hybrid of r²SCAN with a quarter of exact exchange, with spin. DFT starts from a learned potential's guess (PET-MAD or PET-OMat) where that lies near the starting structure, and from the starting structure too where the guess goes far. A few collinear magnetic orders are tried wherever a moment survives, and the relaxation keeps the starting symmetry unless such an order lowers it. All this is at 0 K, for perfectly ordered crystals, without zero-point energy, spin–orbit coupling, a Hubbard U or long-range dispersion forces. Here r²SCAN relaxes each crystal first and searches its magnetic orders. r²SCAN0 then relaxes it again on a coarser k-mesh, and its energy is corrected to the usual mesh by the change that r²SCAN shows between the two. In HSE06, where we tested it, that leaves an error of about 2 meV per atom in an insulator, and up to 20 in a metal. Where both functionals give a crystal no moments and a gap of over 0.15 eV, and r²SCAN shows that the coarser mesh displaces its structure, that is corrected in the same way."}, "notes": ["r²SCAN0 began from r²SCAN's result, and ran on a coarser k-mesh. Its energy is corrected to the usual mesh by the change that r²SCAN shows between the two, which in a metal leaves it uncertain by 5 to 20 meV per atom."], "caution": "Some of these results are doubtful; see the notes after them.", "structure": {"cell": {"a": 2.858, "b": 9.851, "c": 12.514}, "sites": [["Fe", "4a", 0, 0, 0], ["Fe", "4c", 0, 0.4932, 0.25], ["Fe", "8f", 0, 0.262, 0.6169], ["O", "4c", 0, 0.8346, 0.25], ["O", "8f", 0, 0.0932, 0.1416], ["O", "8f", 0, 0.3555, 0.0464]], "relaxed_in": "r²SCAN0", "starting_structure": "a measured one from the Crystallography Open Database", "before_relaxation": {"space_group": "Cmcm", "cell": {"a": 2.896, "b": 9.822, "c": 12.581}, "sites": [["Fe", "4a", 0, 0, 0], ["Fe", "4c", 0, 0.4925, 0.25], ["Fe", "8f", 0, 0.2657, 0.616], ["O", "4c", 0, 0.8236, 0.25], ["O", "8f", 0, 0.0894, 0.1423], ["O", "8f", 0, 0.354, 0.0374]]}}, "values": {"volume_Å3_per_atom": 9.79, "density_g_per_cm3": 5.72, "formation_energy_eV_per_atom": -1.886, "band_gap_eV": 0.0, "magnetic_order": "ferrimagnetic", "net_spin_moment_μB_per_formula_unit": 4.58, "largest_atomic_spin_moment_μB": 3.98}, "measured": ["Measured at an unlisted temperature: a = 2.896 Å, b = 9.822 Å and c = 12.581 Å (Guignard and Crichton, Mineralogical Magazine 78, 361, 2014; COD 9017651). The relaxed volume is 1.6% smaller. In the measured cell, the relaxed fractional coordinates put every atom within 0.12 Å of its measured place."], "notes_on_the_results": {"notes": ["Relaxed Fe₄O₅: space group Cmcm, 18 atoms in the primitive cell, 9.79 Å³ per atom, 5.72 g/cm³", "Neighbours: Fe1 has 6 O (2 at 2.00 and 4 at 2.10 Å) [FeO₆ octahedron, angles 86 to 94°]. Fe2 has 6 O (2 at 2.12 and 4 at 2.20 Å) [FeO₆ trigonal prism]. Fe3 has 6 O (1 at 1.92, 4 at 2.04 and 1 at 2.24 Å) [FeO₆ octahedron, uneven bonds, angles 81 to 102°]. O1 has 4 Fe (2 at 1.92 and 2 at 2.12 Å). O2 has 5 Fe (1 at 2.00, 2 at 2.04 and 2 at 2.20 Å). O3 has 5 Fe (2 at 2.04, 2 at 2.10 and 1 at 2.24 Å). The shortest Fe–Fe distance is 2.86 Å.", "Formation energy: −1.886 eV per atom, from ferromagnetic bcc Fe (space group Im-3m) and O₂ molecules.", "Magnetism: undecided, since the lowest states are too close to rank with confidence. One has opposed spins and no net moment, and the results here are for another, which is ferrimagnetic, with a net moment of 4.58 μB per formula unit (μ₀M = 0.607 T). That doubt is from r²SCAN's search. Spins are parallel out to 2.86 Å, and opposed in half of the Fe2–Fe3 pairs at 2.93 Å and in all of the Fe1–Fe3 pairs at 2.97 Å. The pairs that O bridges at over 140° are Fe–O–Fe at 4.09 Å (149°), half opposed; and Fe–O–Fe at 4.12 Å (169°), all opposed. The moments within atomic spheres, whose radii are about 0.4 of each atom's shortest bond and so grow with it, are Fe1 3.85 and −3.61; Fe2 3.57; Fe3 3.98 and −3.79; O1 0.10; O2 0.19 and 0.01; O3 0.16 and −0.03 μB. r²SCAN searched the magnetic orders from 55 collinear starts, and its best with opposed spins was then relaxed in r²SCAN0, as were parallel spins. In r²SCAN0 it lies 46 meV per Fe below them, give or take 45 on these k-meshes. In r²SCAN itself, the best order with opposed spins lies 96 meV per Fe below parallel spins.", "This order strains the crystal by up to 0.7% and shifts atoms by up to 0.05 Å, which is averaged out in the structure above. Before that averaging, half of Fe3 has 6 O (5 at 1.91 to 2.02 and 1 at 2.28 Å) and half has 6 O (1 at 1.93, 4 at 2.07 and 1 at 2.20 Å); Fe2 has 6 O (2 at 2.12, 2 at 2.17 and 2 at 2.24 Å); half of Fe1 has 6 O (2 at 2.00 and 4 at 2.07 Å) and half has 6 O (2 at 1.99 and 4 at 2.13 Å).", "r²SCAN had relaxed the crystal to 9.75 Å³ per atom.", "Band gap (r²SCAN0): none, so it is a metal. The run keeps the crystal's symmetry, so it would miss a gap that needs orbitals or charges to order."]}, "run_times": {"this_calculation": ["r²SCAN single point, 38 runs: from 10 s (18 atoms, 120 k-points, light settings) to 14 min (36 atoms, 288 k-points, spin-polarised) on 4 vCPUs, summing to 35 min.", "r²SCAN single point, 5 runs (spin-polarised): from 3 s (36 atoms, 90 k-points, light settings) to 4 s (18 atoms, 576 k-points) on one H100 GPU, summing to 18 s.", "r²SCAN single point, 27 runs (spin-polarised): from 6 s (18 atoms, 120 k-points, light settings) to 30 s (36 atoms, 90 k-points, light settings) on 16 vCPUs, summing to 6.2 min.", "r²SCAN relaxation, 3 runs (spin-polarised): from 20 s (18 atoms, 216 k-points, 6 steps) to 51 s (36 atoms, 60 k-points, 6 steps) on 16 vCPUs, summing to 92 s.", "r²SCAN relaxation, 2 runs (spin-polarised, 6 steps): 4 s (18 atoms, 216 k-points) and 6 s (36 atoms, 108 k-points) on one H100 GPU.", "r²SCAN relaxation, 2 runs (18 atoms, 216 k-points, spin-polarised, 7 steps): 2.9 to 4.2 min each on 4 vCPUs (Intel Xeon).", "r²SCAN+U single point, 17 runs: from 15 s (18 atoms, 120 k-points, light settings) to 3.8 min (18 atoms, 120 k-points, spin-polarised, light settings) on 4 vCPUs, summing to 20 min.", "r²SCAN+U single point, 38 runs (spin-polarised): from 13 s to 98 s (both of those: 18 atoms, 120 k-points, light settings) on 16 vCPUs, summing to 23 min.", "r²SCAN+U search for the lowest filling of the orbitals, 2 runs (spin-polarised, light settings): 34 s (36 atoms, 10 k-points) and 9.7 min (18 atoms, 20 k-points) on 4 vCPUs.", "r²SCAN+U single point, with its SCF unconverged, 2 runs (18 atoms, 120 k-points, spin-polarised, light settings): 2.6 to 4.5 min each on 4 vCPUs (AMD EPYC).", "r²SCAN+U single point, with its SCF unconverged, 2 runs (36 atoms, 90 k-points, spin-polarised, light settings): 3.9 to 5.1 min each on 16 vCPUs (AMD EPYC).", "r²SCAN+U single point, 4 runs (spin-polarised, light settings): from 36 s (36 atoms, 60 k-points) to 4.8 min (18 atoms, 120 k-points) on 16 vCPUs (AMD EPYC), summing to 9.7 min.", "r²SCAN+U single point, 2 runs (36 atoms, 90 k-points, spin-polarised, light settings): 5.0 to 7.5 min each on 32 vCPUs.", "r²SCAN+U single point (18 atoms, 120 k-points, spin-polarised, light settings): 68 s on one H100 GPU.", "r²SCAN0 single point, 4 runs (18 atoms, 96 k-points, spin-polarised): 12 to 35 min each on 16 vCPUs, summing to 1.7 h.", "PBEsol+U single point, 4 runs (18 atoms, spin-polarised): from 5 s to 15 s (both of those: 15 k-points) on 4 vCPUs, summing to 38 s.", "PBEsol+U search for the lowest filling of the orbitals, 2 runs (18 atoms, spin-polarised, light settings): 57 s (15 k-points) and 8.5 min (20 k-points) on 4 vCPUs (Intel Xeon).", "r²SCAN0 relaxation, 2 runs (18 atoms, 96 k-points, spin-polarised): 71 min (8 steps) and 1.9 h (11 steps) on 16 vCPUs (Intel Xeon).", "Together these used 101 vCPU-hours and 97 s of an H100."]}}